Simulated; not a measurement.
{"formula": "KNaBr2", "space_group": "R-3m", "property": "band gap", "method": {"name": "HSE06, without phonons or spin–orbit coupling, but for the values that name the coupling", "program": "dft"}, "notes": ["The change that spin–orbit coupling makes to the gap is from HSE06 made self-consistent with it."], "structure": {"cell": {"a": 4.373, "c": 21.778}, "sites": [["K", "3a", 0, 0, 0], ["Na", "3b", 0, 0, 0.5], ["Br", "6c", 0, 0, 0.2411]], "relaxed_in": "r²SCAN+rVV10", "starting_structure": "a calculated one from the Alexandria database"}, "values": {"band_gap_eV": 5.53, "gap_type": "direct", "valence_top_at": "Γ", "conduction_bottom_at": "Γ", "least_direct_gap_eV": 5.53, "band_gap_with_spin_orbit_eV": 5.36, "least_direct_gap_with_spin_orbit_eV": 5.36}, "ground_state": {"method": "r²SCAN+rVV10", "program": "dft", "energy_above_hull_meV_per_atom": 13, "band_gap_eV": 4.95, "magnetic_order": "none"}, "notes_on_the_results": {"on_the_method": {"known_error": "In our tests on ten ionic halides to which it gave 4 to 6 eV, HSE06 was 1.1 to 2.6 eV narrower than the measured band gap."}}, "run_times": {"this_property": ["HSE06 single point with band energies (4 atoms, 49 k-points, bands at 3 k-points): 10 s on 16 vCPUs (Intel Xeon).", "r²SCAN+SOC single point with band energies (4 atoms, 49 k-points, with a search for the band edges over many further k-points): 4 s on 16 vCPUs (Intel Xeon).", "HSE06+SOC single point (4 atoms, 49 k-points): 14 s on 16 vCPUs (Intel Xeon).", "r²SCAN single point, 2 runs (4 atoms): 4 s (108 k-points) and 7 s (392 k-points) on 4 vCPUs (Intel Xeon).", "r²SCAN single point with band energies, 2 runs (4 atoms, 108 k-points): 5 s (bands at 3 k-points) and 7 s (bands at 68 k-points) on 4 vCPUs (Intel Xeon).", "Together these used 9.0 vCPU-minutes."]}}